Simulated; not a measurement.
{"formula": "La2MgTiO6", "space_group": "P2_1/c", "property": "point defect", "of": {"defect": "N on O's site", "site": ["O", "4e", 0.2635, 0.7087, 0.0404]}, "method": {"name": "DD-RSH-CAM supercell at one k-point, with the atoms held where r²SCAN left them after a search in PBEsol, and corrected for its size", "program": "VASP 6.6.1, with our DFT code for the band gap and the permittivities, and pydefect 0.10.1 for the correction", "known_error": "Four deep acceptors' levels were 0.4 to 1.2 eV deeper than measured."}, "notes": ["The remaining notes are on the crystal's structure and ground state.", "In a wide-gap oxide of Ti, V, Nb, Ta, Mo or W, the gap in r²SCAN is typically 0 to 15% below the measured edge of absorption, by our tests."], "caution": "Some of these results are doubtful; see the notes after them.", "values": {"host_band_gap_eV": 6.23, "stable_charges": [3, 2, 0, -1], "further_charges_may_be_stable": true, "transition_levels": [{"charges": "+3/+2", "above_valence_band_eV": 2.1, "below_conduction_band_eV": 4.13}, {"charges": "+2/0", "above_valence_band_eV": 2.23, "below_conduction_band_eV": 4.01}, {"charges": "0/-1", "above_valence_band_eV": 2.54, "below_conduction_band_eV": 3.69}]}, "structure": {"cell": {"a": 5.559, "b": 5.587, "c": 9.624, "beta": 125.19}, "sites": [["La", "4e", 0.2562, 0.032, 0.7495], ["Mg", "2a", 0, 0, 0], ["Ti", "2d", 0.5, 0, 0.5], ["O", "4e", 0.1795, 0.0172, 0.257], ["O", "4e", 0.2635, 0.7087, 0.0404], ["O", "4e", 0.3341, 0.2212, 0.0421]], "relaxed_in": "r²SCAN", "starting_structure": "a measured one from the Crystallography Open Database"}, "ground_state": {"method": "r²SCAN", "program": "our DFT code", "energy_above_hull_meV_per_atom": 0, "magnetic_order": "none"}, "notes_on_the_results": {"notes": ["Charges from +3 to −1 were calculated, in a supercell of 80 atoms whose images lie 11.1 Å apart. There, at one mean-value k-point, away from Γ, VASP relaxed 22 defect structures with PBEsol, and then, with r²SCAN, the best at each charge that the defect held. A relaxation stops, often at its first step in the second functional, once it is predicted to gain under 4 meV more in the first or 8 meV in the second, and that gain is counted. One that runs out of steps may have up to 50 meV left. The size correction (after Kumagai and Oba) uses a static permittivity of 30 to 33 by axis. Of three sites it is on the one that is lowest at a charge of −1, by 0.01 and 0.03 eV in PBEsol. Its other charges were started only there, and on another site its levels may differ.", "VASP then ran DD-RSH-CAM on five of the defect's structures and on the perfect cell, with the atoms held. Those are the states that were stable in r²SCAN or might become so, and the hybrid hasn't tested any other charge. The valence-band top is the perfect cell's highest level, moved by r²SCAN's step from its k-point to the true top, and the gap of 6.2 eV is DD-RSH-CAM's by our DFT code. DD-RSH-CAM's share of exact exchange falls from 100% at short range to 21% at long range, which is the inverse of the crystal's electronic permittivity, and is half way between at 0.3 Å. Where a band edge is made of d levels whose shell isn't full, DD-RSH-CAM's gap can be far too wide: by 1 to 3 eV in the monoxides from MnO to NiO (Liu et al., 2020, J. Phys.: Condens. Matter 32, 015502). In our tests it is 0.7 eV too wide in TiO₂, whose shell is empty, and in LiCoO₂, whose cobalt has no moment, it is 6.5 eV where HSE06 gives 4.2.", "As the Fermi level rises through the gap, the defect's charge goes from +3 to +2, then 0, then −1. (+3/+2) lies 2.10 eV above the valence-band top and 4.13 eV below the conduction-band bottom. (+2/0) lies 2.23 eV above the valence-band top and 4.01 eV below the conduction-band bottom. It takes more than one electron at once (negative U), and there the charge +1 lies 0.12 eV higher. (0/−1) lies 2.54 eV above the valence-band top and 3.69 eV below the conduction-band bottom.", "Counting from the valence-band top, the study from r²SCAN's energies, in HSE06's gap of 4.9 eV, has (+3/+2) at 1.25 eV; (+2/0) at 1.45 eV; (0/−1) at 1.80 eV. That puts (+3/+2) 3.69 eV, (+2/0) 3.49 eV and (0/−1) 3.14 eV below HSE06's conduction-band bottom.", "At a charge of −1, it has 1 Ti at 1.84 Å, 1 Mg at 2.09 Å and 3 La at 2.45 to 2.72 Å, where O had 1 Ti at 1.96 Å, 1 Mg at 2.07 Å and 3 La at 2.44 to 2.80 Å. At a charge of 0, with one unpaired electron and 68% of the atoms' spin on one N, it has 1 Ti at 2.01 Å, 1 Mg at 2.11 Å and 3 La at 2.49 to 2.77 Å, where O had 1 Ti at 1.96 Å, 1 Mg at 2.07 Å and 3 La at 2.44 to 2.80 Å. At a charge of +2, with one unpaired electron and 59% of the atoms' spin on one N, it has 1 O at 1.38 Å, 1 Ti at 1.98 Å and 2 La at 2.44 to 2.53 Å, where O had 1 Ti at 1.96 Å, 1 Mg at 2.07 Å and 3 La at 2.44 to 2.80 Å (of which 1 La is now 3.96 Å away and 1 Mg is now 3.06 Å away), and lies 1.1 Å off the site. At a charge of +3, it has 2 O at 1.46 Å, 1 Ti at 1.93 Å and 1 La at 2.38 Å, where O had 1 Ti at 1.96 Å, 1 Mg at 2.07 Å and 3 La at 2.44 to 2.80 Å (of which 2 La are now 2.91 to 4.05 Å away and 1 Mg is now 3.14 Å away), and lies 1.3 Å off the site.", "At a charge of +3, DD-RSH-CAM leaves a force of 0.9 eV/Å, net of any in the perfect cell, on an atom, so that state might gain up to some tenths of an eV by relaxing.", "No charge more positive than +3 was calculated, though it may reach one, so a level may be missing. Only the nearest neighbours are listed, so longer bonds may be left out."]}, "run_times": {"this_property": ["Our DFT code, r²SCAN DFPT permittivity and Born charges with their ground state (20 atoms, 36 k-points, further k-points of its own for the field's response): 30 s on 16 vCPUs (AMD EPYC).", "Our DFT code, RPA@r²SCAN dielectric matrix at one q-point with its ground state (20 atoms, 2 k-points, 1,019 empty bands, 150 eV screening cutoff): 25 s on 16 vCPUs (AMD EPYC).", "Our DFT code, DD-RSH-CAM single point (20 atoms, 24 k-points): 81 s on 16 vCPUs (AMD EPYC).", "Our DFT code, DD-RSH-CAM's screened stand-in single point with band energies (20 atoms, 24 k-points, bands at 3 k-points): 1.8 min on 16 vCPUs (AMD EPYC).", "Our DFT code, r²SCAN single point (20 atoms, 36 k-points): 18 s on 4 vCPUs (AMD EPYC).", "Our DFT code, HSE06 single point with band energies (20 atoms, 24 k-points, bands at 3 k-points): 62 s on 16 vCPUs (AMD EPYC).", "Our DFT code, r²SCAN single point with band energies (20 atoms, 72 k-points, bands at 4 k-points): 31 s on 4 vCPUs (AMD EPYC).", "Our DFT code, r²SCAN DFPT Γ-point phonons, permittivity and Born charges with their ground state (20 atoms, 36 k-points, further k-points of its own for the field's response): 52 s on 16 vCPUs (AMD EPYC).", "pydefect, finite-size charge corrections, 28 runs: 2 to 4 s each on 4 vCPUs (AMD EPYC), summing to 73 s.", "Its runs, timed or not, include those on the perfect crystal, and the semilocal search for the defect's structures."]}}